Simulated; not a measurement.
{"formula": "Rb2NpI4Cl2", "space_group": "C2/m", "property": "effective masses", "method": {"name": "r²SCAN+rVV10 without spin–orbit coupling or phonons, as the bare bands' conductivity masses, averaged over each edge's carriers at 300 K", "program": "The DFT code and BoltzTraP2 26.3.1", "known_error": "We have no test on magnets or on bands as narrow as its electrons', whose masses depend strongly on the functional, and whose real carriers often hop as small polarons."}, "notes": ["A carrier's mass is the harmonic mean over directions.", "The distance to the next band is the least at one k-point, among the states within 0.1 eV of the edge.", "The masses are averaged over magnetic domains.", "The moments are held in their order, which a real crystal may have lost at 300 K. Another order, even of nearly the same energy, can halve or double a heavy mass.", "Values are capped at 50 mₑ. A heavier mass is only rough, and the interpolation's noise can make it far too light.", "In reality an actinide's 5f bands are much changed by spin–orbit coupling and by correlation, which are left out, so the figures for any edge that is made of them are only a rough guide.", "The remaining notes are on the crystal's structure and ground state.", "A partly filled 5f shell has several states in r²SCAN, and a calculation can end in one that is up to 0.1 eV per atom above the lowest, with another gap and another ranking of the magnetic orders.", "The ground state's moments on neptunium are the spins alone, without the orbital moments that spin–orbit coupling brings. The real moments on neptunium, and their order, may be quite different, or they may vanish.", "r²SCAN puts the filled 5f levels of neptunium too high and the empty ones too low, so the real gap may be much wider than r²SCAN's, as it was by 1.5 to 2 eV in our tests of three dioxides.", "r²SCAN+rVV10 can choose the wrong magnetic order, or give one to a crystal that really has none."], "caution": "Some of these results are doubtful; see the notes after them.", "values": {"electron_mass_mₑ": 17, "electron_masses_by_direction_mₑ": {"along a": 8.5, "along b": 17, "normal to the ab plane": "over 50"}, "electron_density_of_states_mass_mₑ": 11, "effective_density_of_conduction_states_at_300_K_per_cm3": 8.9e+20, "distance_to_the_next_conduction_band_of_its_spin_eV": 0.0, "hole_mass_mₑ": 1.6, "hole_masses_by_direction_mₑ": {"at 14° from [101]": 0.93, "along b": 2.4, "at 24° from [10−1]": 2.7}, "hole_density_of_states_mass_mₑ": 1.6, "effective_density_of_valence_states_at_300_K_per_cm3": 5.1e+19, "distance_to_the_next_valence_band_of_its_spin_eV": 0.11}, "structure": {"cell": {"a": 13.076, "b": 8.299, "c": 6.525, "beta": 98.62}, "sites": [["Rb", "4i", 0.3422, 0, 0.7079], ["Np", "2a", 0, 0, 0], ["I", "8j", 0.106, 0.2586, 0.7875], ["Cl", "4i", 0.1519, 0, 0.299]], "relaxed_in": "r²SCAN+rVV10", "starting_structure": "a calculated one from the Alexandria database"}, "ground_state": {"method": "r²SCAN+rVV10", "program": "dft", "energy_above_hull_meV_per_atom": 19, "magnetic_order": "antiferromagnetic"}, "notes_on_the_results": {"notes": ["Electrons: 8.54 mₑ along a, 16.9 along b and 210 normal to the ab plane, with a harmonic mean of 16.6. Their density-of-states mass, with all bands and valleys, is 10.8 mₑ. At the edge's own wavevector, the next band of its spin lies 0.07 eV higher. Among the states within 0.1 eV of the edge, that vertical distance falls to zero.", "The gap of these bands, 1.33 eV, is well under HSE06's, 2.28, so their edges may be other states than the real ones, or have other shapes.", "The magnetic cell is twice as large as the crystal's primitive cell. That folds the bands, so the next band can be the same one, brought from another wavevector."]}, "run_times": {"this_property": ["r²SCAN+rVV10 single point with band energies, 5 runs (18 atoms, 72 k-points, spin-polarised): from 11 min (bands at 140 k-points) to 22 min (bands at 320 k-points) on 16 vCPUs (Intel Xeon), summing to 84 min.", "BoltzTraP2, band interpolation and Boltzmann transport (18 atoms, 18 bands, 432 irreducible k-points): 8 s on 4 vCPUs (AMD EPYC).", "Together these used 22 vCPU-hours."]}}